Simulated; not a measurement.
{"formula": "ZnSnP2", "space_group": "I-42d", "property": "the elastic constants, and the bulk, shear and Young's moduli, in a hybrid", "method": {"name": "small strains in a hybrid, starting from the crystal as relaxed in PBE0", "program": "dft", "run_in": "PBE0", "as_run": ["The DFT code strained the relaxed crystal in PBE0. Its stresses are corrected for a coarse k-mesh by runs of r²SCAN."], "in_general": "The crystal is strained slightly along each independent direction, in the hybrid that relaxed it and its own magnetic order. Each cell's atoms are relaxed on a coarse k-mesh, and r²SCAN's change of stress on a fine one corrects for that, except in a magnetic or correlated insulator, or where a strain nearly closes r²SCAN's gap. The moduli are Hill's means at 0 K. The DFT code relaxes the crystal and each strained cell's atoms, and gives the stresses. Our own scripts combine them and fit the constants."}, "notes": ["The DFT code strained the relaxed crystal in PBE0. Its stresses are corrected for a coarse k-mesh by runs of r²SCAN."], "values": {"bulk_modulus_in_GPa": 74, "shear_modulus_in_GPa": 43, "Young's_modulus_in_GPa": 109}, "structure": {"cell": {"a": 5.663, "c": 11.328}, "sites": [["Zn", "4a", 0, 0, 0], ["Sn", "4b", 0, 0, 0.5], ["P", "8d", 0.2324, 0.25, 0.125]], "relaxed_in": "PBE0", "starting_structure": "a calculated one from the Materials Project"}, "notes_on_the_results": {"notes": ["Elastic constants in GPa (atoms relaxed under strains of about 1%, x along a and y in the plane of a and b): C₁₁ = 112, C₁₂ = 54.0, C₁₃ = 54.6, C₃₃ = 115, C₄₄ = 56.5, C₆₆ = 55.8.", "A polycrystal, by Hill's mean: bulk modulus 74.0 GPa, shear modulus 43.4 GPa, Young's modulus 109 GPa, Poisson's ratio 0.25.", "Held at the hybrid's lattice and not its own, and with its atoms relaxed, r²SCAN gives a bulk modulus of 72.0 GPa and a shear modulus of 43.5 GPa."]}, "run_times": {"this_calculation": ["r²SCAN relaxation in a fixed cell for the elastic constants, 3 runs (8 atoms, 5×5×5 k-mesh): from 19 s (3 steps) to 37 s (5 steps) on 4 vCPUs (AMD EPYC), summing to 93 s.", "r²SCAN relaxation in a fixed cell for the elastic constants, 2 runs (8 atoms, 5×5×5 k-mesh, 5 steps): 22 to 25 s each on 16 vCPUs.", "PBE0 relaxation in a fixed cell for the elastic constants, 4 runs (8 atoms, 32 k-points): from 76 s to 2.6 min (both of those: 3 steps) on 16 vCPUs, summing to 6.7 min.", "r²SCAN single point for the elastic constants, 8 runs (8 atoms): from 4 s (32 k-points) to 7 s (5×5×5 k-mesh) on 4 vCPUs (AMD EPYC), summing to 42 s.", "Together these used 2.1 vCPU-hours."]}}